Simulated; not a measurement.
{"formula": "ZnSb2Te", "space_group": "R3m", "property": "Raman spectrum", "method": {"name": "harmonic modes at Γ, from force constants by displacements in r²SCAN+rVV10, and Born charges and Raman tensors by perturbation theory in r²SCAN, with Placzek's formula for a powder's areas at 532 nm and 300 K, off resonance", "program": "The DFT code, with our own scripts for the modes, their symmetries and their areas", "known_error": "In our tests on 40 insulators, half of 110 measured Raman lines were met within 1.4%, and nine in ten within 7%."}, "notes": ["Strongest means of largest area. Widths aren't calculated, and a narrow line may stand taller.", "Only a few kinds of bond are examined in naming a mode's motion, so it may also stretch others.", "Polar modes are given at their transverse frequencies, with only the Raman area that is scattered within about 15 cm⁻¹ of those. Their longitudinal and oblique waves scatter at other frequencies, and are left out of the lines, the total and the shares.", "Stability away from Γ wasn't calculated.", "The remaining notes are on the crystal's structure and ground state.", "Without spin–orbit coupling, a narrow gap in r²SCAN+rVV10 of a compound of Sb, Te, Hg or Tl can be too wide as well as too narrow."], "caution": "Some of these results are doubtful; see the notes after them.", "values": {"lines_allowed_by_symmetry": 6, "strongest_line_cm-1": null, "strongest_line_percent_of_area": null, "strongest_line_efficiency_1e-9_per_cm_per_sr": null, "total_efficiency_1e-9_per_cm_per_sr": null, "lines": [{"frequency_cm-1": 36, "symmetry": "E", "area_percent_of_strongest": null, "kinetic_energy_and_motion": "Sb 44%, Te 35%, Zn 21%"}, {"frequency_cm-1": 86, "symmetry": "A1", "area_percent_of_strongest": null, "kinetic_energy_and_motion": "Te 64%, Sb 36%"}, {"frequency_cm-1": 150, "symmetry": "A1", "area_percent_of_strongest": null, "kinetic_energy_and_motion": "Zn 80%; stretches Zn–Sb"}, {"frequency_cm-1": 160, "symmetry": "E", "area_percent_of_strongest": null, "kinetic_energy_and_motion": "Sb 100%"}, {"frequency_cm-1": 189, "symmetry": "E", "area_percent_of_strongest": null, "kinetic_energy_and_motion": "Zn 64%, Te 35%; stretches Zn–Te"}, {"frequency_cm-1": 201, "symmetry": "A1", "area_percent_of_strongest": null, "kinetic_energy_and_motion": "Sb 95%"}], "optical_modes_by_where_symmetry_allows_them": {"Raman and infrared": "3A1 + 3E"}, "mean_electronic_permittivity": null}, "structure": {"cell": {"a": 4.241, "c": 23.973}, "sites": [["Zn", "3a", 0, 0, 0], ["Sb", "3a", 0, 0, 0.1126], ["Sb", "3a", 0, 0, 0.8432], ["Te", "3a", 0, 0, 0.6296]], "relaxed_in": "r²SCAN+rVV10", "starting_structure": "a calculated one from the Alexandria database"}, "ground_state": {"method": "r²SCAN+rVV10", "program": "dft", "energy_above_hull_meV_per_atom": 89, "magnetic_order": "none"}, "notes_on_the_results": {"notes": ["Those differ slightly, which adds to the error of any difference between the runs, and can by itself fail a check.", "In r²SCAN+rVV10 the crystal has almost no gap, so any laser would be in resonance.", "In r²SCAN+rVV10 the gap is only 0.08 eV, under our limit of 0.1 eV, below which the response to a field may not be converged.", "In r²SCAN+rVV10 the least direct gap is only 0.39 eV, under our limit of 0.7 eV, below which a response of third order depends strongly on the gap, and may not be converged. So the lines' areas, the permittivity and any longitudinal frequency are unsettled, and nothing that rests on them counts as a value.", "Its lines under 50 cm⁻¹ aren't counted among the strongest, in the shares or in the efficiencies. They lie close to the laser's own line, and their areas go nearly as the inverse square of an unsure frequency. As calculated, and in percent of the strongest line above 50 cm⁻¹, the area is 136 at 36 cm⁻¹.", "By the unsettled areas, the line of largest area above 50 cm⁻¹, at 160 cm⁻¹ and of symmetry E, has an efficiency of 85606 × 10⁻⁹ per cm and steradian, and 67% of the area of all the transverse lines above 50 cm⁻¹. Together, they have 127347 × 10⁻⁹ per cm and steradian.", "For the three strongest lines above 50 cm⁻¹ by the unsettled areas, the sites with at least 15% of the kinetic energy are: Sb1 (51%) and Sb2 (49%) in the E line at 160 cm⁻¹; Sb1 (59%) and Sb2 (36%) in the A1 line at 201 cm⁻¹; Zn (80%) in the A1 line at 150 cm⁻¹. An element's sites are numbered in the structure's order.", "With a least direct gap of only 0.39 eV in r²SCAN+rVV10, the Raman strengths are rough, and in our test a gap of 1.2 eV gave ZnO the wrong strongest line. They grow fast as a gap narrows, so any error in the gap shows in them, and a laser of 2.33 eV that is near the real gap, or above it, gives other strengths, by resonance.", "Spin–orbit coupling, which this spectrum leaves out, closes the crystal's calculated gap, and if it closes the real one these values don't hold."]}, "run_times": {"this_property": ["r²SCAN+rVV10 finite-difference Γ-point phonons with their ground state (4 atoms, 2,048 k-points): 5.3 min on 16 vCPUs (Intel Xeon).", "r²SCAN+rVV10 finite-difference Γ-point phonons with their ground state (4 atoms, 392 k-points): 26 s on 16 vCPUs (Intel Xeon).", "r²SCAN DFPT permittivity and Born charges with their ground state (4 atoms, 392 k-points, 5,292-point k-mesh for the density and further k-points of its own for the field's response): 1.8 min on 16 vCPUs (Intel Xeon).", "r²SCAN DFPT Raman tensors and χ⁽²⁾ with their ground state (4 atoms, 81 k-points, 1,372-point k-mesh for the density and further k-points of its own for the field's response): 9.1 min on 16 vCPUs (Intel Xeon).", "Together these used 4.4 vCPU-hours."]}}